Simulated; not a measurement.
{"series": "A free film of a compound in the phase monoclinic (P2₁/c) with (-101) faces, 8 layers of cations thick, at its crystal's own lattice, with 1 × (H2O taken up) on each face of the cell", "what_changes": "the compound", "about": "These values are gathered from the members' own records, and the series may have further members that aren't given here. A pair of members is compared in the methods that have both. The methods disagree on it if two put it in opposite orders, each by more than any stated margin, and it's otherwise too close to tell if one is within that margin. Signs are counted likewise. A percentage is null where the mean size is within the margin. Agreement between methods doesn't show that they're right.", "quantities": [{"quantity": "the mean surface energy of its two faces, against free H2O at 0 K, in J/m²", "methods_and_checks": ["Single points, in VASP unless another code is named, on r²SCAN+rVV10 structures that the learned potential PET-MAD searched, at 0 K with static nuclei. One-shot HSE06 is HSE06's energy and levels on r²SCAN+rVV10's orbitals, without self-consistency. r²SCAN+rVV10's adsorption energies of water, with no vibrations, against 10 heats measured on oxides' powders: 39% off on average (our mark is 25%), and 10 are too large in size; the changes between them are 59% off (mark 50%), and 26 of 33 go the right way. This missed our marks. r²SCAN+rVV10's adsorption energies of water and ammonia, with no vibrations, against 6 from thermal desorption off single faces of TiO2 and MgO: 24% off on average (our mark is 25%), and 5 are too large in size; the changes between them are 40% off (mark 50%), and 6 of 6 go the right way. This met our marks. r²SCAN+rVV10's surface energies with water, against 7 measured on powders: 62% off on average (our mark is 25%), and 0 are too large in size; the changes between them are 92% off (mark 50%), and 13 of 17 go the right way. This missed our marks. A search with twice the effort, from another seed, found a lower form, by over 0.02 J/m², in 3 of 34 films with an ending or moved ions that keep their phase. The largest gain was 0.09 J/m², or 8% of their mean surface energy. The records give the forms so found, but a film with no such start may have missed as much."], "members": [{"member": "HfO2", "r²SCAN+rVV10": 0.94, "r²SCAN": 0.73, "PBEsol": 0.683, "LDA": 0.787, "one-shot HSE06": 0.628}, {"member": "ZrO2", "r²SCAN+rVV10": 0.869, "r²SCAN": 0.676, "PBEsol": 0.641, "LDA": 0.748, "one-shot HSE06": 0.593}, {"member": "Hf0.5Zr0.5O2", "note": "The bare film that its change counts from lies on another cut of the crystal, so that change includes rearranging the film from one cut to the other.", "r²SCAN+rVV10": 0.899, "r²SCAN": 0.697, "PBEsol": 0.66, "LDA": 0.768, "one-shot HSE06": 0.604}], "agreement": {"margin": 0.02, "all methods": {"on_each_member's_sign": {"agree": 3, "disagree": 0}, "on_each_pair's_order": {"agree": 1, "disagree": 0, "too_close_to_tell": 2}}, "r²SCAN against r²SCAN+rVV10": {"on_each_member's_sign": {"agree": 3, "disagree": 0}, "on_each_pair's_order": {"agree": 3, "disagree": 0}, "mean_difference": -0.202, "mean_absolute_difference_as_percent_of_the_mean_size": 22.3, "mean_absolute_difference_in_changes_between_members_as_percent_of_their_mean_size": 23.9}, "PBEsol against r²SCAN+rVV10": {"on_each_member's_sign": {"agree": 3, "disagree": 0}, "on_each_pair's_order": {"agree": 2, "disagree": 0, "too_close_to_tell": 1}, "mean_difference": -0.241, "mean_absolute_difference_as_percent_of_the_mean_size": 26.7, "mean_absolute_difference_in_changes_between_members_as_percent_of_their_mean_size": 40.8}, "LDA against r²SCAN+rVV10": {"on_each_member's_sign": {"agree": 3, "disagree": 0}, "on_each_pair's_order": {"agree": 1, "disagree": 0, "too_close_to_tell": 2}, "mean_difference": -0.135, "mean_absolute_difference_as_percent_of_the_mean_size": 15.0, "mean_absolute_difference_in_changes_between_members_as_percent_of_their_mean_size": 45.1}, "one-shot HSE06 against r²SCAN+rVV10": {"on_each_member's_sign": {"agree": 3, "disagree": 0}, "on_each_pair's_order": {"agree": 2, "disagree": 0, "too_close_to_tell": 1}, "mean_difference": -0.294, "mean_absolute_difference_as_percent_of_the_mean_size": 32.6, "mean_absolute_difference_in_changes_between_members_as_percent_of_their_mean_size": 50.7}}}, {"quantity": "the film's energy over the compound's usual crystal, against free H2O at 0 K, in meV per cation", "methods_and_checks": ["Single points, in VASP unless another code is named, on r²SCAN+rVV10 structures that the learned potential PET-MAD searched, at 0 K with static nuclei. One-shot HSE06 is HSE06's energy and levels on r²SCAN+rVV10's orbitals, without self-consistency. r²SCAN+rVV10's adsorption energies of water, with no vibrations, against 10 heats measured on oxides' powders: 39% off on average (our mark is 25%), and 10 are too large in size; the changes between them are 59% off (mark 50%), and 26 of 33 go the right way. This missed our marks. r²SCAN+rVV10's adsorption energies of water and ammonia, with no vibrations, against 6 from thermal desorption off single faces of TiO2 and MgO: 24% off on average (our mark is 25%), and 5 are too large in size; the changes between them are 40% off (mark 50%), and 6 of 6 go the right way. This met our marks. r²SCAN+rVV10's surface energies with water, against 7 measured on powders: 62% off on average (our mark is 25%), and 0 are too large in size; the changes between them are 92% off (mark 50%), and 13 of 17 go the right way. This missed our marks. A search with twice the effort, from another seed, found a lower form, by over 0.02 J/m², in 3 of 34 films with an ending or moved ions that keep their phase. The largest gain was 0.09 J/m², or 8% of their mean surface energy. The records give the forms so found, but a film with no such start may have missed as much."], "members": [{"member": "HfO2", "r²SCAN+rVV10": 254.3, "r²SCAN": 197.6, "PBEsol": 184.8, "LDA": 213.1, "one-shot HSE06": 169.9}, {"member": "ZrO2", "r²SCAN+rVV10": 239.9, "r²SCAN": 186.5, "PBEsol": 176.9, "LDA": 206.5, "one-shot HSE06": 163.7}, {"member": "Hf0.5Zr0.5O2", "note": "The bare film that its change counts from lies on another cut of the crystal, so that change includes rearranging the film from one cut to the other.", "r²SCAN+rVV10": 245.7, "r²SCAN": 190.6, "PBEsol": 180.3, "LDA": 210.0, "one-shot HSE06": 165.1}], "agreement": {"margin": 3.0, "all methods": {"on_each_member's_sign": {"agree": 3, "disagree": 0}, "on_each_pair's_order": {"agree": 2, "disagree": 0, "too_close_to_tell": 1}}, "r²SCAN against r²SCAN+rVV10": {"on_each_member's_sign": {"agree": 3, "disagree": 0}, "on_each_pair's_order": {"agree": 3, "disagree": 0}, "mean_difference": -55.1, "mean_absolute_difference_as_percent_of_the_mean_size": 22.3, "mean_absolute_difference_in_changes_between_members_as_percent_of_their_mean_size": 22.9}, "PBEsol against r²SCAN+rVV10": {"on_each_member's_sign": {"agree": 3, "disagree": 0}, "on_each_pair's_order": {"agree": 3, "disagree": 0}, "mean_difference": -66.0, "mean_absolute_difference_as_percent_of_the_mean_size": 26.7, "mean_absolute_difference_in_changes_between_members_as_percent_of_their_mean_size": 45.1}, "LDA against r²SCAN+rVV10": {"on_each_member's_sign": {"agree": 3, "disagree": 0}, "on_each_pair's_order": {"agree": 3, "disagree": 0}, "mean_difference": -36.8, "mean_absolute_difference_as_percent_of_the_mean_size": 14.9, "mean_absolute_difference_in_changes_between_members_as_percent_of_their_mean_size": 54.2}, "one-shot HSE06 against r²SCAN+rVV10": {"on_each_member's_sign": {"agree": 3, "disagree": 0}, "on_each_pair's_order": {"agree": 2, "disagree": 0, "too_close_to_tell": 1}, "mean_difference": -80.4, "mean_absolute_difference_as_percent_of_the_mean_size": 32.6, "mean_absolute_difference_in_changes_between_members_as_percent_of_their_mean_size": 56.9}}}, {"quantity": "the film's gap, in eV", "methods_and_checks": ["Single points, in VASP unless another code is named, on r²SCAN+rVV10 structures that the learned potential PET-MAD searched, at 0 K with static nuclei. One-shot HSE06 is HSE06's energy and levels on r²SCAN+rVV10's orbitals, without self-consistency. The crystals' ionisation energies in HSE06, one-shot or self-consistent, against 9 from photoemission on oxides and GaN: 7% off on average (our mark is 10%), and 3 are too large in size; the changes between them are 71% off (mark 50%), and 24 of 27 go the right way. This missed our marks. A search with twice the effort, from another seed, found a lower form, by over 0.02 J/m², in 3 of 34 films with an ending or moved ions that keep their phase. The largest gain was 0.09 J/m², or 8% of their mean surface energy. The records give the forms so found, but a film with no such start may have missed as much. With hydrogen on the faces, the levels depend on which of several nearly tied arrangements is lowest. In 33 of our first 94 watered films with several forms, those within 0.1 eV of each other differed by over 0.5 eV in the vacuum's step, and by up to 1.9 eV, or 30% of an ionisation energy. One-shot gaps are wider than self-consistent ones by 10% in TiO2, 32% in CeO2, and within 5% of them in our other compounds that had both."], "members": [{"member": "HfO2", "r²SCAN+rVV10": 4.67, "one-shot HSE06": 5.9}, {"member": "ZrO2", "r²SCAN+rVV10": 4.26, "one-shot HSE06": 5.46}, {"member": "Hf0.5Zr0.5O2", "note": "The bare film that its change counts from lies on another cut of the crystal, so that change includes rearranging the film from one cut to the other.", "r²SCAN+rVV10": 4.34, "one-shot HSE06": 5.55}], "agreement": {"margin": 0.05, "one-shot HSE06 against r²SCAN+rVV10": {"on_each_member's_sign": {"agree": 3, "disagree": 0}, "on_each_pair's_order": {"agree": 3, "disagree": 0}, "mean_difference": 1.21, "mean_absolute_difference_as_percent_of_the_mean_size": 27.4, "mean_absolute_difference_in_changes_between_members_as_percent_of_their_mean_size": 7.3}}}, {"quantity": "the crystal's ionisation energy through the film's faces, as their mean, in eV", "methods_and_checks": ["Single points, in VASP unless another code is named, on r²SCAN+rVV10 structures that the learned potential PET-MAD searched, at 0 K with static nuclei. One-shot HSE06 is HSE06's energy and levels on r²SCAN+rVV10's orbitals, without self-consistency. The crystals' ionisation energies in HSE06, one-shot or self-consistent, against 9 from photoemission on oxides and GaN: 7% off on average (our mark is 10%), and 3 are too large in size; the changes between them are 71% off (mark 50%), and 24 of 27 go the right way. This missed our marks. A search with twice the effort, from another seed, found a lower form, by over 0.02 J/m², in 3 of 34 films with an ending or moved ions that keep their phase. The largest gain was 0.09 J/m², or 8% of their mean surface energy. The records give the forms so found, but a film with no such start may have missed as much. With hydrogen on the faces, the levels depend on which of several nearly tied arrangements is lowest. In 33 of our first 94 watered films with several forms, those within 0.1 eV of each other differed by over 0.5 eV in the vacuum's step, and by up to 1.9 eV, or 30% of an ionisation energy. One-shot gaps are wider than self-consistent ones by 10% in TiO2, 32% in CeO2, and within 5% of them in our other compounds that had both."], "members": [{"member": "HfO2", "r²SCAN+rVV10": 6.99, "one-shot HSE06": 7.72}, {"member": "ZrO2", "r²SCAN+rVV10": 6.99, "one-shot HSE06": 7.72}, {"member": "Hf0.5Zr0.5O2", "note": "The bare film that its change counts from lies on another cut of the crystal, so that change includes rearranging the film from one cut to the other.", "r²SCAN+rVV10": 6.98, "one-shot HSE06": 7.72}], "agreement": {"margin": 0.05, "one-shot HSE06 against r²SCAN+rVV10": {"on_each_member's_sign": {"agree": 3, "disagree": 0}, "on_each_pair's_order": {"agree": 0, "disagree": 0, "too_close_to_tell": 3}, "mean_difference": 0.733, "mean_absolute_difference_as_percent_of_the_mean_size": 10.5, "mean_absolute_difference_in_changes_between_members_as_percent_of_their_mean_size": null}}}, {"quantity": "the energy of the change from the bare film, against free H2O at 0 K, in eV for each (H2O taken up)", "methods_and_checks": ["Single points, in VASP unless another code is named, on r²SCAN+rVV10 structures that the learned potential PET-MAD searched, at 0 K with static nuclei. One-shot HSE06 is HSE06's energy and levels on r²SCAN+rVV10's orbitals, without self-consistency. r²SCAN+rVV10's adsorption energies of water, with no vibrations, against 10 heats measured on oxides' powders: 39% off on average (our mark is 25%), and 10 are too large in size; the changes between them are 59% off (mark 50%), and 26 of 33 go the right way. This missed our marks. r²SCAN+rVV10's adsorption energies of water and ammonia, with no vibrations, against 6 from thermal desorption off single faces of TiO2 and MgO: 24% off on average (our mark is 25%), and 5 are too large in size; the changes between them are 40% off (mark 50%), and 6 of 6 go the right way. This met our marks. r²SCAN+rVV10's surface energies with water, against 7 measured on powders: 62% off on average (our mark is 25%), and 0 are too large in size; the changes between them are 92% off (mark 50%), and 13 of 17 go the right way. This missed our marks. A search with twice the effort, from another seed, found a lower form, by over 0.02 J/m², in 3 of 34 films with an ending or moved ions that keep their phase. The largest gain was 0.09 J/m², or 8% of their mean surface energy. The records give the forms so found, but a film with no such start may have missed as much."], "members": [{"member": "HfO2", "r²SCAN+rVV10": -1.972, "r²SCAN": -1.917, "PBEsol": -1.76, "LDA": -2.005, "one-shot HSE06": -1.83}, {"member": "ZrO2", "r²SCAN+rVV10": -1.734, "r²SCAN": -1.744, "PBEsol": -1.547, "LDA": -1.697, "one-shot HSE06": -1.71}, {"member": "Hf0.5Zr0.5O2", "note": "The bare film that its change counts from lies on another cut of the crystal, so that change includes rearranging the film from one cut to the other.", "r²SCAN+rVV10": -1.81, "r²SCAN": -1.816, "PBEsol": -1.625, "LDA": -1.771, "one-shot HSE06": -1.772}], "agreement": {"margin": 0.03, "all methods": {"on_each_member's_sign": {"agree": 3, "disagree": 0}, "on_each_pair's_order": {"agree": 3, "disagree": 0}}, "r²SCAN against r²SCAN+rVV10": {"on_each_member's_sign": {"agree": 3, "disagree": 0}, "on_each_pair's_order": {"agree": 3, "disagree": 0}, "mean_difference": 0.013, "mean_absolute_difference_as_percent_of_the_mean_size": 1.3, "mean_absolute_difference_in_changes_between_members_as_percent_of_their_mean_size": 27.3}, "PBEsol against r²SCAN+rVV10": {"on_each_member's_sign": {"agree": 3, "disagree": 0}, "on_each_pair's_order": {"agree": 3, "disagree": 0}, "mean_difference": 0.195, "mean_absolute_difference_as_percent_of_the_mean_size": 10.6, "mean_absolute_difference_in_changes_between_members_as_percent_of_their_mean_size": 11.3}, "LDA against r²SCAN+rVV10": {"on_each_member's_sign": {"agree": 3, "disagree": 0}, "on_each_pair's_order": {"agree": 3, "disagree": 0}, "mean_difference": 0.0143, "mean_absolute_difference_as_percent_of_the_mean_size": 2.0, "mean_absolute_difference_in_changes_between_members_as_percent_of_their_mean_size": 30.3}, "one-shot HSE06 against r²SCAN+rVV10": {"on_each_member's_sign": {"agree": 3, "disagree": 0}, "on_each_pair's_order": {"agree": 3, "disagree": 0}, "mean_difference": 0.068, "mean_absolute_difference_as_percent_of_the_mean_size": 3.7, "mean_absolute_difference_in_changes_between_members_as_percent_of_their_mean_size": 49.6}}}, {"quantity": "the mean surface stress, in N/m", "methods_and_checks": ["Single points, in VASP unless another code is named, on r²SCAN+rVV10 structures that the learned potential PET-MAD searched, at 0 K with static nuclei. One-shot HSE06 is HSE06's energy and levels on r²SCAN+rVV10's orbitals, without self-consistency. It hasn't been checked against measurements. A search with twice the effort, from another seed, found a lower form, by over 0.02 J/m², in 3 of 34 films with an ending or moved ions that keep their phase. The largest gain was 0.09 J/m², or 8% of their mean surface energy. The records give the forms so found, but a film with no such start may have missed as much."], "members": [{"member": "HfO2", "r²SCAN+rVV10": 1.28}, {"member": "ZrO2", "r²SCAN+rVV10": 1.34}, {"member": "Hf0.5Zr0.5O2", "note": "The bare film that its change counts from lies on another cut of the crystal, so that change includes rearranging the film from one cut to the other.", "r²SCAN+rVV10": 1.33}]}]}